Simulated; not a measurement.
{"formula": "CeO2", "space_group": "Fm-3m", "property": "point defect", "of": {"defect": "interstitial Co"}, "method": {"name": "r²SCAN supercell at one k-point, searched from several starting structures in PBEsol, corrected for its size, and set against HSE06's band edges, with the energies of the states that are stable or nearly so from a larger supercell of 117 atoms", "program": "VASP 6.6.1, with our DFT code for the band edges and the permittivity, and pydefect 0.10.1 for the correction", "known_error": "Twenty-nine levels of Ti to Cu, nearly all in tetrahedral semiconductors, were 0.2 eV from measured ones on average, but both in gaps of over 3.5 eV were 0.8 too high; formation energies were 0.5 eV off for Schottky and Frenkel pairs, nearly all in halides, and a like calculation of neutral oxygen vacancies was 0.8 eV off; those tests had no larger supercell."}, "notes": ["The remaining notes are on the crystal's structure and ground state.", "The gap in r²SCAN is typically 20 to 30% too narrow, by our tests."], "caution": "Some of these results are doubtful; see the notes after them.", "structure": {"cell": {"a": 5.438}, "sites": [["Ce", "4a", 0, 0, 0], ["O", "8c", 0.25, 0.25, 0.25]], "relaxed_in": "r²SCAN", "starting_structure": "a measured one from the Crystallography Open Database"}, "values": {"host_band_gap_eV": 3.51, "stable_charges": [4, 3, 2, 0], "further_charges_may_be_stable": true, "transition_levels": [{"charges": "+4/+3", "above_valence_band_eV": 0.59, "below_conduction_band_eV": 2.92}, {"charges": "+3/+2", "above_valence_band_eV": 0.74, "below_conduction_band_eV": 2.77}, {"charges": "+2/0", "above_valence_band_eV": null, "below_conduction_band_eV": null}], "formation_energy_with_fermi_level_at_valence_band_top_eV": {"+4": -4.42, "+3": -3.83, "+2": -3.09, "+1": 0.37, "0": null}, "formation_energy_with_fermi_level_in_mid_gap_eV": 0.42, "growth_for_these_energies": {"favours_the_defect": "most", "chemical_potentials_from_elements_at_0_K_eV": {"Co": 0.0}, "in_equilibrium_with": ["elemental Co"]}, "unpaired_electrons": {"+4": 1, "+3": null, "+2": 3}, "capture_of_a_carrier": {"charge_before": 3, "captures": "electron", "zero_phonon_line_eV": 2.77, "relaxation_energy_eV": 0.96, "mean_phonon_energy_meV": 43, "huang_rhys_factor": 22.4, "classical_barrier_to_nonradiative_capture_eV": 0.85, "emission_peak_if_radiative_eV": 1.8, "emission_width_at_300_K_eV": 0.58}}, "ground_state": {"method": "r²SCAN", "program": "our DFT code", "energy_above_hull_meV_per_atom": 0, "magnetic_order": "none"}, "notes_on_the_results": {"notes": ["Charges from +4 to +1 were calculated, in a supercell of 60 atoms whose images lie 10.2 Å apart. There, at one mean-value k-point, away from Γ, VASP relaxed 21 defect structures with PBEsol, and then, with r²SCAN, the best at each charge that the defect held. A relaxation stops, often at its first step in the second functional, once it is predicted to gain under 4 meV more in the first or 8 meV in the second, and that gain is counted. One that runs out of steps may have up to 50 meV left. The size correction (after Kumagai and Oba) uses a static permittivity of 29.", "Aligned by the mean electrostatic potential, HSE06's valence-band top lies 0.56 eV below r²SCAN's, and its conduction-band bottom 0.79 eV above r²SCAN's, whose gap is 2.16 eV with the supercell's settings. Unless it is said below, a deep level stays put while those edges move, so its depth changes by that edge's shift.", "With r²SCAN, VASP also relaxed the states that are stable or nearly so in a larger supercell, of 117 atoms whose images lie 12.8 Å apart, and corrected them likewise. That changed their energies by +0.07 eV at +4, +0.04 eV at +3, +0.01 eV at +2 and −0.01 eV at +1. The results include those changes, while the structures, the relaxation that follows a capture and any other state's energy are the first cell's. Counting from the valence-band top, the first cell alone gave (+4/+3) at 0.62 eV; (+3/+2) at 0.77 eV; (+2/0) not settled.", "The level (+2/0) isn't given: a further electron may well be held like the one before it, but this method can't show how deeply. It isn't known whether the defect can turn negative.", "At a charge of +3, with two unpaired electrons and 77% of the atoms' spin on one Co, it has 8 O at 1.98 to 2.42 Å. At a charge of +2, with three unpaired electrons and 79% of the atoms' spin on one Co, it has 8 O at 2.25 Å. At a charge of +4, with one unpaired electron and 68% of the atoms' spin on one Co, it has 6 O at 1.99 Å. At a charge of +1, with two unpaired electrons and 68% of the atoms' spin on one Co, it has 8 O at 2.20 to 2.48 Å.", "At a charge of +3 the defect can capture an electron from the conduction-band bottom, which frees 2.77 eV. The atoms then move, by 4.0 amu^½ Å in mass-weighted distance, and give 0.96 eV to phonons, so the emission peaks at 1.80 eV. Of that relaxation, 0.14 eV is the correction for the cell's size, mostly for the ions' polarisation beyond it. The motion and its forces are only those within the cell. By the forces that set off that motion, the phonons' mean energy is 43 meV, and so the Huang–Rhys factor is 22. That makes the band 0.48 eV wide at half its height in the cold, and 0.58 eV at 300 K. The two states' parabolas cross 0.85 eV up, which is the classical barrier to capture without light. Any error in HSE06's gap passes into these energies. Stiff modes rule the phonons' mean energy, so the Huang–Rhys factor is a lower bound. This isn't the light of a transition within Co's own d or f shells, which wasn't calculated. The electron is taken from its band's edge, though by this method it first traps itself in this crystal, by 0.26 eV, which would lower the zero-phonon line by as much. In our tests in GaN, this method's emission peaks were 0.15 to 0.9 eV too low.", "Where Co has a partly filled d or f shell, its levels are less sure, since r²SCAN misplaces such a shell. The spin isn't settled, since in the first supercell, with no unpaired electrons the charge of +3 lies only about 0.14 eV higher than with two. Much of the conduction-band bottom lies on Ce, whose 4f levels r²SCAN misplaces, so the defect's levels are less sure than usual.", "These numbers aren't settled, and are only for information. With the Fermi level at the valence-band top, the formation energy came out at 3.83 eV or less at a charge of 0. A bound isn't a run's energy, but that of the next charge with a weakly bound carrier added.", "With the Fermi level less than 1.54 eV above the valence-band top its energy is below zero, so it would form until it had pushed the Fermi level back.", "The charge +3 is stable by only 0.08 eV, which is within this method's error, so it may not be stable at all. No charge more positive than +4 was calculated, though it may reach one, so a level may be missing, and the formation energy too high. Only its likeliest places were calculated, so a lower one may have been missed. Only the nearest neighbours are listed, so longer bonds may be left out. HSE06 often makes so wide a gap too narrow, by a few tenths of an eV or, in the widest, by over 2 eV, so levels may lie further from one edge or both than is given, and one just inside the true gap may be missed. The edges' error also passes into the formation energies of charged states, and of those with a shallow or localised carrier.", "The functionals r²SCAN and HSE06 agree that this defect can turn positive (a donor level), but not on its charges: in r²SCAN it is stable at a charge of +4, +3, +2 and 0; in HSE06 at +4, +3, +2, +1 and 0. A level counts here however deep it is, and needn't dope the crystal. Further charges may be stable in each. The defect has no settled list of charges in DD-RSH-CAM. Of the levels that can be compared, (+4/+3) differs most: r²SCAN and HSE06 put it 17% and 10% of the way up their gaps, and differ by 7% of the gap. Levels that aren't settled in r²SCAN, HSE06 or DD-RSH-CAM are left out of this comparison, and the functionals may differ more on those. These results aren't independent: each hybrid starts from r²SCAN's structures and spins and tries no other charge, and r²SCAN takes HSE06's band edges.", "Across a series of dopants between the atoms in this crystal, r²SCAN, HSE06 and DD-RSH-CAM mostly agree on the trend of the levels that all three give as values. Among 6 dopants, 20 pairs of those levels have the same charges and lie at least 5% of the gap apart in some functional, and all three put 16 of these pairs in the same order. That leaves out any level that one of them doesn't settle, on which they may agree less."]}, "run_times": {"this_property": ["Our DFT code, r²SCAN single point (3 atoms, 6×6×6 k-mesh): 2 s on 4 vCPUs (AMD EPYC).", "Our DFT code, HSE06 single point with band energies (3 atoms, 6×6×6 k-mesh, bands at 4 k-points): 15 s on 16 vCPUs (AMD EPYC).", "Our DFT code, r²SCAN single point with band energies (3 atoms, 432 k-points, bands at 4 k-points): 3 s on 4 vCPUs (AMD EPYC).", "Our DFT code, r²SCAN DFPT Γ-point phonons, permittivity and Born charges with their ground state (3 atoms, 7×7×7 k-mesh, 8×8×8 k-mesh for the field's response in a reduced basis, 12×12×12 k-mesh for the sum of the electric susceptibility): 41 s on 4 vCPUs (AMD EPYC).", "pydefect, finite-size charge corrections, 34 runs: 2 to 3 s each on 4 vCPUs, summing to 78 s.", "Its runs, timed or not, include those on the perfect crystal, and any on an element, but not those behind its hull of competing phases."]}}